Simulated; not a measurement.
{"material": "amorphous SiO₂/largely crystalline HfO₂ with an oxide layer of 75% Pm and 25% Pb", "family": "dipole layers between amorphous silica and largely crystalline hafnia", "design": {"dopant": "Pm", "codopant": "Pb", "share": 25}, "added_cations_1e14_per_cm2": {"Pb": 1.81, "Pm": 5.44}, "method": "Learned potentials made this structure. NEP89 quenched the two films, and PET-MAD relaxed them, and then, with every mass set to 25 u, melted the middle of the stack at 5000 K, held it at 3200 K for 4.5 ps, cooled it to 1400 K in 9 ps and then to 100 K, and relaxed it. r²SCAN in our DFT code at 500 eV (PAW, Γ point, dipole correction) then relaxed it for up to 12 steps, towards 0.12 eV/Å. Atoms tagged 0 stayed where the potentials put them, and those tagged 2 moved as one body. The undoped stacks' and crystalline oxides' values were calculated beforehand in our DFT code, with the same PAW files. A threshold shift is the vacuum step of a blank, which is the same stack with a layer of HfO₂, less this stack's. The learned potential is poor for open 4f shells, so it melted La in place of Pm, and only the DFT relaxation tells the two apart. There Pm is trivalent, with its 4f electrons held in the core, so their levels are left out of the gap.", "check_against_measurements": "This method missed its check: for six elements, differences between mean shifts were 0.32 V off, where 0.25 was allowed and predicting no change gives 0.44. That supports a large change's direction, and not its size. The other quantities are unchecked. No measured shift was compared for Pb. No measured shift was compared for Pm.", "limits": "There is no silicon channel, gate metal or fixed charge, and the layer was put at the interface by hand. The potentials have no explicit long-range electrostatics. PET-MAD's energies favour large dipoles more than r²SCAN's do, so it probably exaggerates differences between layers. The slab's free faces can set its gap. The melt's height is fixed by an assumed volume for each oxide, which the added thickness mostly repeats.", "note": "This is one small glass. Its step scatters from glass to glass by 0.6 to 1.2 V, depending on the layer, so only the mean of many is a prediction. A state's shares are as our DFT code divides it among the atoms, and another division would give other shares.", "caution": "Some of these results are doubtful; see the notes after them.", "zero_of_the_shifts": "The blank only adds HfO₂ to HfO₂, which should shift nothing, yet its vacuum step lies 0.26 ± 0.05 V from that of the stack with no layer, for an unknown cause. So the zero of these shifts is unsure by about that much, and those from the blank were mostly more negative than the measured ones.", "threshold_shift_of_all_cells_V": {"mean": -0.621, "standard_error": 0.069, "cells": 128, "mean_from_the_stack_with_no_layer": -0.356}, "r2SCAN": {"vacuum_step_hafnia_less_silica_eV": -0.674, "slab_gap_eV": 2.922, "highest_filled_state_shares": {"Si": 0.07, "O": 0.93, "Hf": 0.0, "Pm": 0.0, "Pb": 0.0}, "lowest_empty_state_shares": {"Si": 0.0, "O": 0.42, "Hf": 0.55, "Pm": 0.02, "Pb": 0.01}, "threshold_shift_V": -1.409, "largest_force_left_eV_per_angstrom": 0.149, "dopants": {"Pb": {"effective_coordination_number": 4.77, "oxygen_bond_angstrom": 2.43, "share_of_its_oxygens_on_Si": 0.9, "share_of_its_oxygens_on_Hf": 0.1}, "Pm": {"effective_coordination_number": 5.65, "oxygen_bond_angstrom": 2.39, "share_of_its_oxygens_on_Si": 0.56, "share_of_its_oxygens_on_Hf": 0.56}}, "Si_O_Si_bridges": 40, "oxygens_on_one_Si": 16, "O_O_bonds": 0}, "structure_from_the_learned_potentials": {"cell_angstrom": [10.5, 10.5, 29.0], "elements": "Si Si Si O O Si O Si O O O O O Si O Si O Si O O O Si O O Si O O O O O Si Si Si O Si Si O Si O O O O Si O Si O O O O O Si Si O O O Si Si O O O Si O O Si O O O O O O O O Hf O O O Hf O O O O O O O O O O O Hf Hf O O O O Hf O Hf Hf Hf Hf Hf O O O O Hf O Hf O Hf Hf O O O O Hf O O Hf O Hf Hf Hf O O Hf Hf O Hf Hf O O O O Hf O O O O O O O O O Pm Pm Pb Pm O O Pm Pm O Pm O O O O Pb O O O O", "tags": "1000001001111010101000100000111111001100000110100011111111101111011010001222122122122221111112211121212112121222112111222112211122122121112212211111111111111111111", "positions_angstrom": [[3.249, 0.426, 12.015], [4.351, 6.326, 8.603], [2.448, 8.462, 7.754], [2.838, 4.144, 5.914], [7.627, 9.33, 5.056], [5.653, 1.527, 7.503], [4.898, 0.904, 8.79], [7.677, 0.293, 5.75], [6.146, 0.677, 6.184], [9.477, 4.429, 12.67], [8.835, 7.372, 12.259], [3.989, 6.653, 10.144], [1.805, 0.417, 12.818], [7.079, 5.138, 5.856], [7.663, 9.281, 10.773], [1.261, 4.443, 6.163], [2.389, 4.738, 10.123], [0.442, 7.311, 6.104], [3.016, 0.366, 10.431], [1.574, 8.473, 6.37], [0.241, 3.421, 5.362], [9.214, 2.897, 5.679], [6.197, 7.366, 11.801], [8.537, 1.519, 5.02], [8.112, 7.9, 5.686], [5.745, 7.101, 8.444], [7.882, 7.853, 7.307], [10.353, 6.924, 7.555], [0.158, 3.528, 10.353], [10.074, 10.114, 11.537], [0.141, 7.471, 9.042], [9.097, 9.947, 10.252], [7.676, 7.636, 11.206], [0.191, 6.057, 9.851], [7.291, 6.694, 8.296], [4.309, 4.074, 6.592], [3.582, 3.394, 14.398], [3.038, 5.777, 11.187], [3.362, 9.729, 8.102], [4.557, 2.524, 6.904], [8.149, 4.062, 5.294], [8.451, 0.153, 7.168], [8.473, 1.536, 8.036], [9.656, 8.679, 9.435], [3.202, 0.742, 8.823], [7.405, 5.312, 7.448], [1.558, 8.237, 9.092], [3.285, 7.091, 7.668], [7.002, 2.208, 8.106], [9.685, 7.836, 5.252], [4.503, 2.085, 14.004], [0.063, 3.478, 11.976], [7.864, 6.727, 9.81], [10.175, 0.078, 14.249], [10.162, 1.993, 12.518], [0.162, 0.461, 12.765], [9.18, 6.113, 16.504], [8.91, 0.878, 9.502], [5.145, 9.763, 18.314], [4.376, 4.826, 8.027], [2.044, 3.895, 14.304], [4.056, 9.553, 12.34], [1.483, 3.949, 12.714], [0.928, 4.624, 9.399], [0.984, 4.418, 7.783], [2.195, 1.754, 8.28], [4.127, 1.728, 12.435], [9.368, 2.627, 7.277], [10.304, 7.134, 15.848], [7.318, 6.586, 5.122], [1.026, 5.926, 5.526], [5.529, 4.662, 5.666], [0.572, 9.663, 19.511], [3.733, 6.354, 22.158], [6.22, 1.108, 23.917], [3.733, 9.854, 22.16], [6.409, 2.906, 19.752], [6.262, 6.355, 21.96], [1.015, 6.35, 21.981], [10.195, 0.863, 20.076], [6.219, 4.606, 23.914], [3.42, 1.1, 23.978], [7.401, 7.694, 19.661], [8.66, 8.102, 23.98], [0.974, 4.601, 23.937], [6.22, 8.111, 23.91], [8.989, 2.847, 22.166], [7.835, 9.969, 18.23], [6.562, 9.799, 19.799], [5.865, 7.247, 16.346], [5.025, 8.289, 20.332], [10.177, 4.713, 20.284], [3.665, 6.54, 19.321], [6.262, 9.861, 21.956], [2.272, 6.351, 23.561], [7.427, 4.983, 19.87], [3.594, 8.498, 18.749], [1.841, 7.048, 16.435], [10.107, 1.099, 22.461], [8.874, 1.244, 18.453], [7.513, 9.852, 23.545], [2.553, 10.107, 19.613], [1.016, 9.852, 21.98], [4.994, 1.179, 20.282], [2.353, 3.297, 19.258], [2.271, 2.85, 23.56], [10.186, 2.734, 17.666], [10.104, 4.599, 22.463], [9.759, 5.759, 18.0], [7.512, 6.352, 23.547], [2.271, 9.852, 23.561], [8.989, 9.85, 22.164], [1.626, 8.212, 18.056], [2.027, 5.212, 17.526], [6.264, 2.85, 21.958], [0.596, 4.119, 18.627], [6.021, 2.364, 14.44], [4.797, 2.854, 18.306], [7.512, 2.848, 23.547], [3.42, 8.101, 23.977], [4.851, 4.604, 22.441], [3.802, 4.704, 18.484], [5.836, 6.372, 19.859], [1.017, 2.846, 21.978], [3.735, 2.853, 22.162], [8.956, 6.329, 19.864], [3.34, 1.514, 19.173], [1.11, 2.786, 15.048], [4.85, 8.105, 22.439], [4.852, 1.104, 22.441], [3.166, 0.961, 17.346], [0.976, 8.103, 23.938], [8.658, 4.598, 23.978], [1.934, 5.469, 14.794], [10.105, 8.102, 22.463], [7.509, 1.151, 20.088], [10.435, 10.297, 17.661], [10.091, 8.042, 20.25], [0.976, 1.103, 23.938], [8.662, 1.098, 23.979], [2.002, 8.366, 14.913], [8.99, 6.351, 22.168], [3.419, 4.603, 23.976], [3.858, 7.671, 16.774], [5.802, 0.901, 16.55], [9.18, 2.699, 15.031], [5.12, 9.092, 10.273], [3.745, 7.629, 13.57], [4.917, 4.5, 20.276], [2.055, 6.807, 11.987], [1.832, 0.369, 15.668], [0.07, 6.408, 13.258], [8.257, 1.044, 16.198], [8.772, 9.324, 16.09], [7.42, 2.636, 18.079], [8.991, 4.918, 15.487], [6.384, 9.101, 15.795], [7.885, 7.042, 16.707], [6.209, 5.163, 12.89], [5.554, 5.776, 17.842], [4.002, 0.779, 14.849], [5.515, 6.408, 14.644], [4.069, 5.337, 12.345]]}, "structure_after_r2SCAN": {"cell_angstrom": [10.5, 10.5, 29.0], "elements": "Si Si Si O O Si O Si O O O O O Si O Si O Si O O O Si O O Si O O O O O Si Si Si O Si Si O Si O O O O Si O Si O O O O O Si Si O O O Si Si O O O Si O O Si O O O O O O O O Hf O O O Hf O O O O O O O O O O O Hf Hf O O O O Hf O Hf Hf Hf Hf Hf O O O O Hf O Hf O Hf Hf O O O O Hf O O Hf O Hf Hf Hf O O Hf Hf O Hf Hf O O O O Hf O O O O O O O O O Pm Pm Pb Pm O O Pm Pm O Pm O O O O Pb O O O O", "tags": "1000001001111010101000100000111111001100000110100011111111101111011010001222122122122221111112211121212112121222112111222112211122122121112212211111111111111111111", "positions_angstrom": [[3.161, 0.312, 12.037], [4.351, 6.326, 8.603], [2.448, 8.462, 7.754], [2.838, 4.144, 5.914], [7.627, 9.33, 5.056], [5.653, 1.527, 7.503], [4.906, 0.901, 8.793], [7.677, 0.293, 5.75], [6.146, 0.677, 6.184], [9.365, 4.481, 12.408], [8.826, 7.449, 12.262], [3.955, 6.644, 10.132], [1.7, 0.43, 12.799], [7.079, 5.138, 5.856], [7.642, 9.265, 10.706], [1.261, 4.443, 6.163], [2.359, 4.709, 10.111], [0.442, 7.311, 6.104], [3.021, 0.248, 10.442], [1.574, 8.473, 6.37], [0.241, 3.421, 5.362], [9.214, 2.897, 5.679], [6.203, 7.331, 11.725], [8.537, 1.519, 5.02], [8.112, 7.9, 5.686], [5.745, 7.101, 8.444], [7.882, 7.853, 7.307], [10.353, 6.924, 7.555], [0.11, 3.444, 10.246], [10.041, 10.091, 11.496], [0.143, 7.451, 9.044], [9.074, 9.932, 10.21], [7.688, 7.635, 11.177], [0.17, 6.028, 9.845], [7.291, 6.694, 8.296], [4.309, 4.074, 6.592], [3.485, 3.4, 14.271], [2.976, 5.779, 11.156], [3.362, 9.729, 8.102], [4.557, 2.524, 6.904], [8.149, 4.062, 5.294], [8.451, 0.153, 7.168], [8.473, 1.536, 8.036], [9.664, 8.679, 9.394], [3.218, 0.721, 8.856], [7.405, 5.312, 7.448], [1.563, 8.21, 9.091], [3.285, 7.091, 7.668], [7.002, 2.208, 8.106], [9.685, 7.836, 5.252], [4.346, 2.033, 13.982], [-0.075, 3.435, 11.862], [7.902, 6.716, 9.79], [10.073, 0.057, 14.201], [9.995, 1.981, 12.484], [0.066, 0.465, 12.722], [8.926, 5.878, 16.185], [8.905, 0.883, 9.493], [5.33, 8.876, 17.823], [4.376, 4.826, 8.027], [1.918, 3.811, 14.17], [3.867, 9.403, 12.443], [1.35, 3.868, 12.598], [0.904, 4.586, 9.386], [0.984, 4.418, 7.783], [2.203, 1.758, 8.373], [4.071, 1.601, 12.421], [9.368, 2.627, 7.277], [10.064, 6.877, 15.495], [7.318, 6.586, 5.122], [1.026, 5.926, 5.526], [5.529, 4.662, 5.666], [0.345, 9.282, 19.232], [3.459, 5.926, 21.792], [5.946, 0.68, 23.552], [3.459, 9.426, 21.794], [6.144, 2.536, 19.384], [5.988, 5.927, 21.595], [0.741, 5.922, 21.616], [9.958, 0.501, 19.774], [5.945, 4.178, 23.549], [3.147, 0.672, 23.612], [7.183, 7.274, 19.435], [8.386, 7.674, 23.615], [0.701, 4.173, 23.572], [5.946, 7.683, 23.545], [8.715, 2.419, 21.8], [7.974, 9.456, 18.031], [6.512, 9.264, 19.473], [5.719, 7.332, 16.229], [4.763, 7.939, 19.992], [9.933, 4.291, 19.915], [3.446, 6.227, 18.878], [5.988, 9.433, 21.591], [1.998, 5.924, 23.195], [7.152, 4.577, 19.515], [3.4, 8.298, 18.405], [1.582, 6.826, 16.232], [9.833, 0.671, 22.095], [8.687, 0.888, 18.156], [7.239, 9.424, 23.18], [2.296, 9.77, 19.445], [0.742, 9.424, 21.614], [4.709, 0.745, 19.891], [2.118, 2.9, 18.746], [1.997, 2.422, 23.195], [9.93, 2.44, 17.311], [9.83, 4.171, 22.098], [9.546, 5.47, 17.657], [7.239, 5.924, 23.182], [1.998, 9.424, 23.196], [8.715, 9.422, 21.798], [1.392, 7.888, 17.882], [1.783, 4.946, 17.201], [5.99, 2.422, 21.592], [0.388, 3.81, 18.259], [5.874, 2.178, 14.442], [4.544, 2.432, 17.886], [7.238, 2.421, 23.181], [3.146, 7.674, 23.611], [4.577, 4.176, 22.076], [3.596, 4.39, 18.038], [5.556, 5.998, 19.486], [0.743, 2.418, 21.613], [3.461, 2.425, 21.796], [8.72, 5.91, 19.537], [3.11, 1.106, 18.827], [1.002, 2.727, 14.955], [4.576, 7.677, 22.074], [4.578, 0.676, 22.075], [3.254, -0.068, 17.262], [0.702, 7.675, 23.572], [8.385, 4.171, 23.613], [1.816, 5.413, 14.578], [9.831, 7.674, 22.097], [7.219, 0.725, 19.676], [10.439, 10.082, 17.296], [9.838, 7.634, 19.912], [0.702, 0.675, 23.572], [8.388, 0.67, 23.614], [1.671, 8.302, 14.756], [8.716, 5.923, 21.803], [3.145, 4.175, 23.61], [3.575, 7.448, 16.365], [5.72, 0.676, 16.258], [9.134, 2.462, 15.035], [5.065, 9.015, 10.395], [3.506, 7.464, 13.609], [4.623, 4.118, 19.863], [1.953, 6.79, 11.917], [1.675, 0.023, 15.53], [0.006, 6.295, 13.074], [8.1, 0.742, 16.021], [8.672, 9.099, 15.796], [7.199, 2.293, 17.761], [8.677, 4.647, 15.229], [6.376, 9.061, 15.408], [7.707, 6.898, 16.447], [6.166, 5.208, 12.876], [5.353, 5.502, 17.472], [3.734, 0.827, 14.881], [5.383, 6.492, 14.49], [3.978, 5.369, 12.337]]}, "notes_on_the_results": {"known_limit": "Where our DFT code holds a lanthanide's 4f shell in the core, it uses pslibrary's PAW files with an added f projector. That projector was set by agreement with VASP, so a repeat in VASP isn't wholly independent. "}, "run_times": ["melt and quench of 2 cells with the learned potential PET-MAD, 64 runs (163 atoms): 2,333 to 4,987 s each on 4 vCPUs (AMD EPYC, Intel Xeon).", "r²SCAN relaxation in our DFT code, 128 runs (163 atoms): 156 to 1,598 s each on 16 vCPUs (AMD EPYC, Intel Xeon).", "HSE06 single point in our DFT code, 4 runs (163 atoms): 1,265 to 1,348 s each on 16 vCPUs (AMD EPYC, Intel Xeon)."]}